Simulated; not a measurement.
{"formula": "ZnCo2O4", "space_group": "Fd-3m", "property": "cell", "units": {"volume": "Å³ per atom", "a": "Å"}, "notes": ["A calculated cell leaves out zero-point and thermal expansion, unless its method names them.", "The starting structure is a calculated one from the Materials Project, with 14 atoms in the primitive cell.", "The ground states with a U are in r²SCAN+U (U = 2.3 eV on Co) and PBE+U (U = 3.32 eV on Co).", "A method without structure_from relaxed the crystal itself. Its time sums all of its runs on this crystal, with any search of magnetic orders. A method with structure_from starts from that ground state, whose runs its time leaves out, and so does one with relaxed_again_from, which then relaxes the crystal by its own method. Runs on elements and free atoms, which many crystals share, are mostly left out too. Machines differ, so like runs' times can differ severalfold. K-points are counted before symmetry."], "calculated": {"the local density approximation": [{"method": "LDA", "program": "our DFT code", "values": {"volume": 8.97, "a": 7.95}, "vCPU_hours": 0.11, "longest_run": "Our DFT code, LDA single point (28 atoms, 64 k-points, spin-polarised, light settings): 25 s on 4 vCPUs (Intel Xeon)"}], "GGAs": [{"method": "AM05", "program": "VASP 6.6.1", "values": {"volume": 9.3, "a": 8.045}}, {"method": "BLYP", "program": "our DFT code", "values": {"volume": 10.01, "a": 8.247}, "vCPU_hours": 0.12, "longest_run": "Our DFT code, BLYP single point (28 atoms, 64 k-points, spin-polarised, light settings): 27 s on 4 vCPUs (Intel Xeon)"}, {"method": "PBE", "program": "VASP 6.6.1", "values": {"volume": 9.69, "a": 8.158}}, {"method": "PBE", "program": "our DFT code", "values": {"volume": 9.67, "a": 8.152}, "vCPU_hours": 0.13, "longest_run": "Our DFT code, PBE single point (28 atoms, 64 k-points, spin-polarised, light settings): 29 s on 4 vCPUs (Intel Xeon)"}, {"method": "PBEsol", "program": "our DFT code", "values": {"volume": 9.28, "a": 8.039}, "vCPU_hours": 0.1, "longest_run": "Our DFT code, PBEsol single point (28 atoms, 64 k-points, spin-polarised, light settings): 15 s on 4 vCPUs (AMD EPYC)"}, {"method": "PBEsol", "program": "VASP 6.6.1", "values": {"volume": 9.3, "a": 8.044}}, {"method": "revPBE", "program": "our DFT code", "values": {"volume": 9.88, "a": 8.209}, "vCPU_hours": 0.14, "longest_run": "Our DFT code, revPBE single point (28 atoms, 64 k-points, spin-polarised, light settings): 35 s on 4 vCPUs (Intel Xeon)"}, {"method": "RPBE", "program": "our DFT code", "values": {"volume": 9.96, "a": 8.232}, "vCPU_hours": 0.1, "longest_run": "Our DFT code, RPBE single point (28 atoms, 64 k-points, spin-polarised, light settings): 17 s on 4 vCPUs (AMD EPYC)"}], "GGAs with dispersion forces": [{"method": "BEEF-vdW", "program": "VASP 6.6.1", "values": {"volume": 9.84, "a": 8.2}}, {"method": "optB86b-vdW", "program": "VASP 6.6.1", "values": {"volume": 9.47, "a": 8.094}}, {"method": "optB88-vdW", "program": "VASP 6.6.1", "values": {"volume": 9.59, "a": 8.13}}, {"method": "PBE+D3", "program": "our DFT code", "values": {"volume": 9.51, "a": 8.105}, "vCPU_hours": 0.1, "longest_run": "Our DFT code, PBE+D3 single point (28 atoms, 64 k-points, spin-polarised, light settings): 16 s on 4 vCPUs (AMD EPYC)"}, {"method": "rev-vdW-DF2", "program": "VASP 6.6.1", "values": {"volume": 9.49, "a": 8.101}}, {"method": "revPBE+D3", "program": "our DFT code", "values": {"volume": 9.53, "a": 8.112}, "vCPU_hours": 0.13, "longest_run": "Our DFT code, revPBE+D3 single point (28 atoms, 64 k-points, spin-polarised, light settings): 30 s on 4 vCPUs (Intel Xeon)"}, {"method": "rVV10", "program": "VASP 6.6.1", "values": {"volume": 9.84, "a": 8.198}}, {"method": "vdW-DF-cx", "program": "VASP 6.6.1", "values": {"volume": 9.36, "a": 8.063}}, {"method": "vdW-DF2", "program": "VASP 6.6.1", "values": {"volume": 10.3, "a": 8.325}}, {"method": "vdW-DF3-opt2", "program": "VASP 6.6.1", "values": {"volume": 9.46, "a": 8.09}}], "meta-GGAs": [{"method": "LAK", "program": "VASP 6.6.1", "values": {"volume": 9.7, "a": 8.158}}, {"method": "MS2", "program": "VASP 6.6.1", "values": {"volume": 9.38, "a": 8.068}}, {"method": "revTPSS", "program": "VASP 6.6.1", "values": {"volume": 9.48, "a": 8.097}}, {"method": "r²SCAN", "program": "our DFT code", "values": {"volume": 9.35, "a": 8.06}, "vCPU_hours": 0.12, "longest_run": "Our DFT code, r²SCAN single point (28 atoms, 64 k-points, spin-polarised, light settings): 24 s on 4 vCPUs (AMD EPYC)"}, {"method": "r²SCAN", "program": "VASP 6.6.1", "values": {"volume": 9.37, "a": 8.067}}, {"method": "r²SCAN", "program": "ABINIT 10.8.3", "values": {"volume": 9.4, "a": 8.073}}, {"method": "r²SCAN+D3", "program": "our DFT code", "values": {"volume": 9.28, "a": 8.04}, "vCPU_hours": 0.15, "longest_run": "Our DFT code, r²SCAN+D3 single point (28 atoms, 64 k-points, spin-polarised, light settings): 39 s on 4 vCPUs (Intel Xeon)"}, {"method": "r²SCAN+D4", "program": "our DFT code", "values": {"volume": 9.29, "a": 8.043}, "vCPU_hours": 0.13, "longest_run": "Our DFT code, r²SCAN+D4 single point (28 atoms, 64 k-points, spin-polarised, light settings): 25 s on 4 vCPUs (AMD EPYC)"}, {"method": "r²SCAN+rVV10", "program": "our DFT code", "values": {"volume": 9.28, "a": 8.039}, "vCPU_hours": 0.19, "longest_run": "Our DFT code, r²SCAN+rVV10 single point (14 atoms, 128 k-points, spin-polarised, light settings): 17 s on 4 vCPUs (Intel Xeon)"}], "functionals with a Hubbard U": [{"method": "PBE+U", "program": "our DFT code", "values": {"volume": 9.7, "a": 8.159}, "vCPU_hours": 0.31, "longest_run": "Our DFT code, PBE+U search for the lowest filling of the orbitals (14 atoms, 16 k-points, spin-polarised, light settings): 69 s on 4 vCPUs (AMD EPYC)"}, {"method": "r²SCAN+U", "program": "our DFT code", "values": {"volume": 9.38, "a": 8.068}, "vCPU_hours": 1.6, "longest_run": "Our DFT code, r²SCAN+U search for the lowest filling of the orbitals (14 atoms, 16 k-points, spin-polarised, light settings): 4.6 min on 4 vCPUs (AMD EPYC)"}], "hybrid functionals": [{"method": "B3LYP", "program": "our DFT code", "values": {"volume": 9.62, "a": 8.137}, "vCPU_hours": 1.7, "longest_run": "Our DFT code, B3LYP single point (14 atoms, 4×4×4 k-mesh, spin-polarised): 1.8 min on 16 vCPUs (Intel Xeon)"}, {"method": "HSE06", "program": "our DFT code", "values": {"volume": 9.32, "a": 8.052}, "vCPU_hours": 1.1, "longest_run": "Our DFT code, HSE06 single point (14 atoms, 4×4×4 k-mesh, spin-polarised): 95 s on 16 vCPUs (AMD EPYC)"}, {"method": "HSE06+D3", "program": "our DFT code", "values": {"volume": 9.16, "a": 8.006}, "vCPU_hours": 0.92, "longest_run": "Our DFT code, HSE06+D3 single point (14 atoms, 4×4×4 k-mesh, spin-polarised): 67 s on 16 vCPUs (Intel Xeon)"}, {"method": "HSEsol", "program": "our DFT code", "values": {"volume": 9.07, "a": 7.978}, "vCPU_hours": 1.4, "longest_run": "Our DFT code, HSEsol single point (14 atoms, 4×4×4 k-mesh, spin-polarised): 73 s on 16 vCPUs (AMD EPYC)"}, {"method": "PBE0", "program": "our DFT code", "values": {"volume": 9.32, "a": 8.052}, "vCPU_hours": 1.6, "longest_run": "Our DFT code, PBE0 single point (14 atoms, 4×4×4 k-mesh, spin-polarised): 2.4 min on 16 vCPUs (AMD EPYC)"}, {"method": "r²SCAN0", "program": "our DFT code", "values": {"volume": 9.17, "a": 8.009}, "vCPU_hours": 0.87, "longest_run": "Our DFT code, PBEsol+U search for the lowest filling of the orbitals (14 atoms, 3×3×3 k-mesh, spin-polarised, light settings): 72 s on 4 vCPUs (Intel Xeon)"}, {"method": "r²SCANh", "program": "our DFT code", "values": {"volume": 9.27, "a": 8.038}, "vCPU_hours": 0.7, "longest_run": "Our DFT code, PBEsol+U search for the lowest filling of the orbitals (14 atoms, 3×3×3 k-mesh, spin-polarised, light settings): 72 s on 4 vCPUs (Intel Xeon)"}]}, "without_a_value": [{"methods": ["SCAN in VASP"], "why": "Our set-up doesn't run it."}, {"methods": ["r²SCAN-L in VASP"], "why": "Our set-up doesn't run it."}, {"methods": ["OFR2 in VASP"], "why": "Our set-up doesn't run it."}]}